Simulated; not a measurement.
{"formula": "CdZnSi2As4", "space_group": "I-4", "property": "elastic stiffness", "method": {"name": "r²SCAN, from the stresses under strains of about 1% with the atoms relaxed, at 0 K", "program": "dft", "known_error": "In our tests of r²SCAN on semiconductors and insulators without moments, the bulk modulus was typically 6% from the measured one (167 crystals), and the shear modulus 4%, mostly too high (57)."}, "notes": ["The constants are the independent ones, in Voigt's notation, with x along a and y in the plane of a and b.", "The first three moduli are a polycrystal's, as Hill's means of Reuss's and Voigt's bounds, and they give the sound speeds and the Debye temperature. The hydrostatic bulk modulus is a single crystal's, in the limit of zero pressure. The minimum conductivity is Cahill's estimate of what vibrations alone would carry in the same solid fully disordered, at high temperature, and isn't the crystal's.", "An elastically stable crystal can still have unstable vibrations.", "The remaining notes are on the crystal's structure and ground state.", "The gap in r²SCAN is typically 20 to 30% too narrow, by our tests."], "values": {"bulk_modulus_GPa": 72.2, "shear_modulus_GPa": 40.8, "young_modulus_GPa": 103, "poisson_ratio": 0.26, "elastically_stable": true, "elastic_constants_GPa": {"C11": 112, "C12": 50.5, "C13": 55.4, "C33": 103, "C44": 54.3, "C66": 50.9, "C16": 0.1}, "density_g_per_cm3": 4.88, "hydrostatic_bulk_modulus_GPa": 72.2, "bulk_modulus_bounds_GPa": [72.2, 72.2], "shear_modulus_bounds_GPa": [38.6, 43.0], "universal_anisotropy_index": 0.57, "bulk_over_shear_modulus": 1.77, "young_moduli_along_x_y_z_GPa": [76.9, 76.9, 65.6], "linear_compressibilities_along_x_y_z_per_TPa": [4.51, 4.51, 4.84], "longitudinal_sound_speed_km_per_s": 5.09, "transverse_sound_speed_km_per_s": 2.89, "mean_sound_speed_km_per_s": 3.21, "debye_temperature_K": 338, "minimum_lattice_thermal_conductivity_W_per_m_K": 0.75}, "structure": {"cell": {"a": 5.753, "c": 10.969}, "sites": [["Cd", "2a", 0, 0, 0], ["Zn", "2c", 0, 0.5, 0.25], ["Si", "2b", 0, 0, 0.5], ["Si", "2d", 0, 0.5, 0.75], ["As", "8g", 0.2232, 0.2391, 0.63]], "relaxed_in": "r²SCAN", "starting_structure": "a calculated one from the Open Quantum Materials Database"}, "ground_state": {"method": "r²SCAN", "program": "dft", "energy_above_hull_meV_per_atom": 12, "magnetic_order": "none"}, "run_times": {"this_property": ["r²SCAN relaxation in a fixed cell for the elastic constants, 4 runs (8 atoms, 5×5×5 k-mesh): from 14 s to 30 s (both of those: 4 steps) on 16 vCPUs (AMD EPYC), summing to 89 s.", "r²SCAN relaxation in a fixed cell for the elastic constants (8 atoms, 5×5×5 k-mesh, 3 steps): 17 s on 4 vCPUs (AMD EPYC).", "Together these used 25 vCPU-minutes."]}}